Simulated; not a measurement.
{"formula": "UPt3", "space_group": "P6_3/mmc", "property": "electric field gradients and quadrupole couplings", "method": {"name": "r²SCAN", "program": "dft", "known_error": "These runs use the DFT code's usual PAW data, as the ground state did."}, "notes": ["The gradients are for atoms at rest. Vzz is the tensor's principal value of largest size.", "Spin–orbit coupling is left out, which can move the gradients at and beside U and Pt. In our tests it moved some heavy elements' by next to nothing, and Bi's in Bi₂Se₃ by over half.", "We haven't compared a gradient at Pt with measurement, so the known error doesn't cover it.", "The gradients are those of the magnetic state, whose order, uneven filling of the orbitals or slight distortion can give a site a gradient or an asymmetry that the structure's symmetry forbids. Where it makes a site's atoms differ, the largest is given.", "The remaining notes are on the crystal's structure and ground state.", "A partly filled 5f shell has several states in r²SCAN, and a calculation can end in one that is up to 0.1 eV per atom above the lowest, with another gap and another ranking of the magnetic orders. In our tests, r²SCAN's volumes for metals with moments on uranium ran from 4% too small to 7% too large.", "DFT can miss strong correlation in the 5f bands of uranium, so the real states at the Fermi level may be quite different.", "r²SCAN can give a metal moments that are too large, or that the real one lacks, and can choose the wrong order."], "caution": "The crystal's structure or ground state is in some doubt; see the notes after the results.", "values": {"sites": {"U": {"Vzz_1e21_V_per_m2": null}, "Pt": {"Vzz_1e21_V_per_m2": 22.2, "asymmetry": 0.21, "Vzz_axis": "at right angles to c (towards a neighbouring U)"}}}, "structure": {"cell": {"a": 5.773, "c": 4.941}, "sites": [["U", "2c", "1/3", "2/3", 0.25], ["Pt", "6h", 0.8369, 0.6738, 0.25]], "relaxed_in": "r²SCAN", "starting_structure": "a measured one from the Crystallography Open Database"}, "ground_state": {"method": "r²SCAN", "program": "dft", "energy_above_hull_meV_per_atom": 0, "magnetic_order": "ferromagnetic"}, "notes_on_the_results": {"notes": ["In 10²¹ V/m², Vzz comes out as −27.0 (asymmetry 0.00) at U. That isn't given as a value, since the f shell may be partly filled, and this calculation can't be relied on for which of its orbitals are filled.", "By Löwdin's projections in the DFT code, Pt's d orbitals hold 8.89 electrons, and dxy + dx²−y² − (dxz + dyz)/2 − dz² is +0.07, with z along the axis of Vzz. These counts move charge from anions to cations, so they compare only between sites with like neighbours, and to about 0.03 electron. A positive imbalance makes Vzz more positive, but uneven p orbitals, which aren't counted, often outweigh it.", "The gradient at Pt is what is left of large parts that cancel.", "The remaining notes are on the crystal's structure and ground state.", "The ground state's moments on uranium are the spins alone, without the orbital moments that spin–orbit coupling brings. The real moments on uranium, and their order, may be quite different, and in many such metals they vanish."]}, "run_times": {"this_property": ["r²SCAN single point with electric field gradients (8 atoms, 3,332 k-points, spin-polarised): 87 s on 16 vCPUs (Intel Xeon).", "r²SCAN single point with electric field gradients on a coarser k-mesh as a check (8 atoms, 1,573 k-points, spin-polarised): 4.3 min on 4 vCPUs (Intel Xeon).", "r²SCAN single point (8 atoms, 10×10×10 k-mesh, spin-polarised): 1.8 min on 4 vCPUs (AMD EPYC).", "Together these used 47 vCPU-minutes."]}}